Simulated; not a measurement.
{"formula": "BaRhO3", "space_group": "P6_3/mmc", "property": "surface energy and work function", "of": {"face": "(1 0 -1 1)", "terminations": ["RhO2, with BaO3 at 0.28 Å beneath it as cut", "Rh, with O at 0.73 Å beneath it as cut"]}, "method": {"name": "r²SCAN on a slab", "program": "dft", "known_error": "In our r²SCAN tests on four faces of Fe and Ni, work functions were 0.25 to 1.0 eV too low, and Fe's mean surface energy matched measurement; other magnets' are untested."}, "notes": ["The slab was started in the crystal's magnetic order, and no other was tried at the face.", "The surface stress is rough: in our test on one face of a metal, it went from 0.8 to 1.9 N/m with the mesh and the thickness.", "The moments are sizes, for each element's outermost atoms, however deep those lie. Each is within a sphere whose radius is about 0.4 of its atom's shortest bond, so a change in that bond at the face changes the value by that alone.", "The cut breaks 22.5 Ba–O (2.87 to 3.02 Å) and 8.0 Rh–O (1.99 Å) bonds per nm², for the two new faces together.", "The slab's two sides differ, so its energy and stress are their means, and any pair of numbers is in the order of the terminations.", "The slab is bare and stoichiometric. A learned potential (PET-OMat) chose its cut and starting positions, from which r²SCAN relaxed it, with its middle held. A reconstruction may have been missed, and no other thickness was tried.", "The remaining notes are on the crystal's structure and ground state.", "A real form can lie above another if it is made at high pressure or temperature. DFT can also misrank two forms, as r²SCAN puts rutile above anatase, and hcp Co above bcc.", "Without a U, r²SCAN can turn an insulating oxide or halide with moments into a metal.", "r²SCAN can give a metal moments that are too large, or that the real one lacks, and can choose the wrong order."], "caution": "The crystal's structure or ground state is in some doubt; see the notes after the results.", "values": {"mean_surface_energy_J_per_m2": 1.11, "work_function_eV": [4.81, 3.84], "mean_tensile_surface_stress_averaged_over_directions_N_per_m": 1.0, "outer_atoms_move_out_from_slab_middle_A": [{"O": -0.04, "Rh": -0.05}, {"Rh": -0.63}], "moment_within_spheres_of_topmost_atoms_μB": [{"Rh": 0.55}, {"Rh": 0.08}], "their_moment_within_spheres_in_the_crystal_μB": [{"Rh": 0.53}, {"Rh": 0.53}]}, "structure": {"cell": {"a": 5.747, "c": 9.636}, "sites": [["Ba", "2a", 0, 0, 0], ["Ba", "2c", "1/3", "2/3", 0.25], ["Rh", "4f", "1/3", "2/3", 0.6138], ["O", "6g", 0.5, 0, 0], ["O", "6h", 0.8177, 0.6354, 0.25]], "relaxed_in": "r²SCAN", "starting_structure": "a measured one from the Crystallography Open Database", "slab": {"atoms": 60, "thickness_A": 13.3, "surface_cell": {"a": 5.75, "b": 11.22, "gamma": 75.2}}}, "ground_state": {"method": "r²SCAN", "program": "dft", "energy_above_hull_meV_per_atom": 15, "magnetic_order": "ferromagnetic"}, "notes_on_the_results": {"notes": ["Another cut of this face gives 1.02 J/m², as the mean of its two sides.", "The remaining notes are on the crystal's structure and ground state.", "The crystal lies 15 meV per atom above another structure of this formula, one from our own calculations in space group Pnma.", "The Rh ions lie on a symmetry axis and, by a rough count from the net moment, may have their d level partly filled. Uniform strains that split it led to no clearly lower state, but no run started from a Jahn–Teller distortion that alternates from ion to ion. So r²SCAN could have missed a gap that needs such a distortion, or an order of the orbitals or charges.", "The ground state leaves out spin–orbit coupling, which is strong on Rh, and can change or remove the moments, and with them the order and any gap."]}, "run_times": {"this_property": ["The learned potential PET-OMat, first guess at the structure, which DFT may not use (20 atoms): 10 s on 4 vCPUs (AMD EPYC).", "The learned potential PET-OMat, screening and relaxations of candidate slabs, 4 runs: from 75 s (at most 96 atoms, 1 face) to 5.4 min (at most 155 atoms, 6 faces) on 16 vCPUs, summing to 13 min.", "r²SCAN relaxation in a fixed cell, 5 runs (spin-polarised, cell with vacuum): from 97 s (40 atoms, 49 k-points, 7 steps) to 8.2 min (60 atoms, 28 k-points, 7 steps) on 16 vCPUs (AMD EPYC), summing to 23 min.", "r²SCAN single point, 8 runs (spin-polarised): from 26 s (20 atoms, 700 k-points) to 7.7 min (60 atoms, 50 k-points, cell with vacuum) on 16 vCPUs (AMD EPYC), summing to 29 min.", "Together these used 18 vCPU-hours.", "These runs were for 5 cuts of its faces together."]}}